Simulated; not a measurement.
{"material": "amorphous B₆₂Si₃₈ oxide", "family": "silicate glasses and oxynitrides", "design": {"base": "B", "second": "Si", "second_percent": 38, "third": null, "third_percent": 0, "fourth": null, "fourth_percent": 0, "nitrogen": 0}, "nominal_atomic_percent": {"B": 23.05, "O": 62.83, "Si": 14.13}, "method": "The learned potential PET-MAD-S 1.6 cooled 6 melts of about 100 atoms (starting temperature 4100 to 4500 K) at 110 to 120 K/ps, with its pressure corrected to DFT's, to 45% of their starting temperature, and then to 300 K in a few ps. r²SCAN+rVV10 then relaxed each glass's atoms and volume at 0 K. Springs kept the hot anions from pairing. So fast a quench leaves more disorder than a real glass has, and the composition may really crystallise or unmix. VASP then calculated the cells in r²SCAN+rVV10 at one k-point, without spin. A cell counts as relaxed if no force is over 0.15 eV/Å. A learned potential proposes how the ions follow a strain or a field, and directions in which it slides are pinned. That can leave one cell's modulus a fifth too high. The moduli are Voigt's averages, an upper bound. Neighbours are counted within 1.32 times the cation's usual distance to its three nearest anions, and their means are over the cations. The mean bond length averages each kind of bond's median. The formation energy is from the elements' crystals and molecules, whose runs had their own cutoff and k-meshes, with no correction. The electrons' responses are plain r²SCAN's. The spectrum is of independent electrons on a finer mesh, with the empty bands raised by HSE06's shift. Tauc's line is fitted where α is 30,000 to 200,000 per cm, and no gap is given where it ends well below the cells' lowest transitions. The index is at 633 nm, from ε∞ in a finite field, with that spectrum's dispersion.", "check_against_measurements": {"summary": "Against measurements on dense films and bulk glasses of oxides and oxynitrides, this method's mean error, and its root-mean-square error in a change, were: density 1% low and 5% (45 cases); Young's modulus 18% low and 21% (29 cases); index 1% high and 3% (34 cases); dielectric constant κ 3% low and 37% (76 cases); Tauc gap 13% low and 23% (31 cases, and 1 with no value). Over amorphous materials of all sorts, they were 1% high and 2% for 50 bond lengths, and 1% high and 13% for 53 coordination numbers. No formation energy or thermal conductivity was compared.", "properties": {"density": {"bar": "met", "least_change_taken_as_resolved": "12%"}, "Young's modulus": {"bar": "missed, with an error in a change of 21% (23% among films), against a bar of 11% and 64% for predicting no change", "least_change_taken_as_resolved": "26%"}, "refractive index": {"bar": "missed, with an error in a change of 4.1% among films, against a bar of 3.5% and 19% for predicting no change", "least_change_taken_as_resolved": "7%"}, "dielectric constant κ": {"bar": "missed, with an error in a change of 37% (45% among films), against a bar of 15% and 90% for predicting no change", "least_change_taken_as_resolved": "57%"}, "Tauc gap": {"bar": "missed, with an error in a change of 23%, against a bar of 9% and 39% for predicting no change", "least_change_taken_as_resolved": "26%"}, "mean bond length": {"bar": "missed, with an error in a change of 2.7% among films, against a bar of 2% and 22% for predicting no change", "least_change_taken_as_resolved": "4%"}, "mean coordination number": {"bar": "missed, with an error in a change of 13% (15% among films), against a bar of 10% and 69% for predicting no change", "least_change_taken_as_resolved": "17%"}}}, "density_g_per_cm3": {"mean": 2.036, "standard_error": 0.033, "cells": 6}, "youngs_modulus_gpa": {"mean": 37.693, "standard_error": 2.244, "cells": 5}, "refractive_index": {"mean": 1.48, "standard_error": 0.005, "cells": 4}, "static_dielectric_constant": {"mean": 3.87, "standard_error": 0.199, "cells": 4}, "tauc_gap_ev": {"mean": 8.036, "standard_error": 0.086, "cells": 4}, "mean_coordination": {"mean": 3.383, "standard_error": 0.008, "cells": 6}, "mean_bond_length_angstrom": {"mean": 1.48, "standard_error": 0.001, "cells": 6}, "formation_energy_ev_per_atom": {"mean": -2.7, "standard_error": 0.006, "cells": 6}, "reuss_lower_bound_on_youngs_modulus_gpa": 30.014, "neighbours": {"B": {"O": {"number": 3.0, "median_distance_angstrom": 1.367}}, "O": {"B": {"number": 1.104, "median_distance_angstrom": 1.367}, "Si": {"number": 0.899, "median_distance_angstrom": 1.619}}, "Si": {"O": {"number": 4.012, "median_distance_angstrom": 1.619}}}, "spectrum": {"note": "Near and below the gap it includes the defect states that so fast a quench leaves.", "photon_energy_ev": [7.0, 7.5, 8.0, 8.5, 9.0, 9.5, 10.0, 10.5, 11.0], "epsilon_2": [0.003, 0.008, 0.033, 0.138, 0.466, 1.043, 1.513, 1.828, 1.8]}, "notes_on_the_results": {"remarks": ["Cell 3 gave no elastic constants. They came out unstable, which this method's noise can cause.", "HSE06's highest filled and lowest empty levels at Γ, which may be a defect's, lie 6.47, 7.62, 7.47, 6.70 eV apart in the cells. It puts the six levels on each side of the gap 1.14 eV further apart, on average, than r²SCAN does.", "Tauc's line is fitted to the cells' mean r²SCAN spectrum of independent electrons, raised by that much, where α is 30,000 to 200,000 cm⁻¹. α first reaches 10,000 cm⁻¹ at 8.15 eV and 100,000 cm⁻¹ at 8.95 eV.", "The cells' own indices are 1.480, 1.489, 1.466, 1.482, and those cells' mean density is 2.079 g/cm³."]}, "run_times": ["melt and quench on the learned potential PET-MAD-S 1.6 (with VASP's single points, to correct its pressure), 6 runs (97 to 102 atoms): 5,304 to 7,971 s each on 4 vCPUs (AMD EPYC, Intel Xeon).", "r²SCAN+rVV10 relaxation in VASP, 6 runs (97 to 102 atoms): 343 to 566 s each on 16 vCPUs (AMD EPYC, Intel Xeon).", "r²SCAN response to a field in VASP, 4 runs (97 to 102 atoms): 730 to 1,749 s each on 16 vCPUs (AMD EPYC, Intel Xeon).", "r²SCAN+rVV10 force constants in VASP, 4 runs (97 to 102 atoms): 485 to 731 s each on 16 vCPUs (AMD EPYC, Intel Xeon).", "r²SCAN+rVV10 elastic constants in VASP, 5 runs (97 to 102 atoms): 627 to 1,162 s each on 16 vCPUs (AMD EPYC, Intel Xeon).", "HSE06 levels in VASP, 4 runs (97 to 102 atoms): 75 to 159 s each on 16 vCPUs (AMD EPYC, Intel Xeon).", "r²SCAN optical spectrum in VASP, 4 runs (97 to 102 atoms): 345 to 592 s each on 16 vCPUs (AMD EPYC, Intel Xeon).", "r²SCAN response to a field in VASP (again, by damped steps, as the Born charges had missed their sum rule), 2 runs (97 to 102 atoms): 1,609 to 2,321 s each on 16 vCPUs (AMD EPYC).", "r²SCAN+rVV10 elastic constants in VASP, with no result: 656 s on 16 vCPUs (AMD EPYC)."]}